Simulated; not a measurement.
{"formula": "Na2TlSb", "space_group": "Fm-3m", "property": "refractive index and optical absorption", "method": {"name": "r²SCAN+rVV10 by independent particles, moved to HSE06's gap, without excitons, local fields, phonons or spin–orbit coupling", "program": "dft", "known_error": "In our test on PbTe, whose gap spin–orbit coupling nearly closes, this method falsely made it a solar cell of 28% efficiency."}, "notes": ["If p, d or f levels of Tl and Sb form a band edge, spin–orbit coupling mixes them, which can brighten a weak or forbidden transition, though not one that parity forbids.", "The onsets share the error of HSE06's gap. In our tests on 56 compounds of Tl, Pb or Bi, HSE06 without spin–orbit coupling missed the measured gap by 0.5 eV on average, and was usually too wide.", "The remaining notes are on the crystal's structure and ground state.", "The ground state's two gaps alone don't show whether spin–orbit coupling has inverted the bands.", "Without spin–orbit coupling, a narrow gap in r²SCAN+rVV10 of a compound of Sb, Te, Hg or Tl can be too wide as well as too narrow.", "With spin–orbit coupling a gap in r²SCAN+rVV10 is usually too narrow, unless the bands are inverted, so it needn't be nearer the real one than the gap without."], "caution": "Some of these results are doubtful; see the notes after them.", "values": {"refractive_index_at_long_wavelengths": 5.2, "electronic_permittivity": 27.0, "refractive_index_at_589_nm": 2.26, "abbe_number": null, "onset_of_direct_absorption_at_1_per_μm_eV": 1.0, "onset_above_band_gap_eV": 0.21, "onset_of_direct_absorption_at_10_per_μm_eV": 1.23, "direct_absorption_at_589_nm_per_μm": 120, "efficiency_of_an_ideal_solar_cell_0.5_μm_thick_by_direct_absorption_percent": 22.8}, "structure": {"cell": {"a": 7.487}, "sites": [["Na", "8c", 0.25, 0.25, 0.25], ["Tl", "4a", 0, 0, 0], ["Sb", "4b", 0.5, 0.5, 0.5]], "relaxed_in": "r²SCAN+rVV10", "starting_structure": "a calculated one from the Materials Project"}, "ground_state": {"method": "r²SCAN+rVV10", "program": "dft", "energy_above_hull_meV_per_atom": 10, "magnetic_order": "none"}, "notes_on_the_results": {"notes": ["Spin–orbit coupling takes much of HSE06's gap, so this spectrum, which lacks it, may be far from the real one.", "Every transition is moved up by 0.05 eV, which makes the least direct gap 0.82 eV, as in HSE06. The band gap in HSE06 is 0.79 eV, and without phonons nothing is absorbed between the two.", "The transition across r²SCAN+rVV10's least direct gap, at L, is weak: its Kane energy 2|p|²/m is 0.45 eV, as a mean over polarisations. The first transition at that point whose mean Kane energy is 1 eV or more lies 0.34 eV higher.", "Up to 8 eV, the mean ε₂, smoothed by 0.1 eV, has peaks of 96 at 1.6 eV, 8.3 at 5.3 eV and 2.4 at 7.7 eV.", "Light of 589 nm lies above the direct gap, so the index there is the real part of a complex one, which we haven't tested and which can change fast with the wavelength. The index doesn't rise from 656 nm to 486, where it is 3.53 and 1.18, so it has no Abbe number.", "Sunlight (AM1.5G) offers 55.2 mA/cm² above the band gap of 0.79 eV, of which a film 500 nm thick on a mirror, with no reflection at its front, absorbs 49.3. With only the radiative loss of a perfect absorber with that gap, a film's efficiency would be 22.8%.", "Spin–orbit coupling, which is left out, narrows the least direct gap by 0.44 eV, and may move the onsets by as much. A solar cell's efficiency could be far from this one.", "Spin–orbit coupling may invert these bands, which would make this spectrum's edge false.", "The remaining notes are on the crystal's structure and ground state.", "The crystal lies 10 meV per atom above another structure of this formula, one from OQMD in space group Pmmn."]}, "run_times": {"this_property": ["HSE06 single point with band energies (4 atoms, 5×5×5 k-mesh, bands at 4 k-points): 20 s on 16 vCPUs (AMD EPYC).", "r²SCAN+rVV10 single point with independent-particle optics (4 atoms, 7×7×7 k-mesh, 43 bands, k·p interpolation between the k-points): 15 s on 4 vCPUs (AMD EPYC).", "r²SCAN+rVV10 single point with independent-particle optics (4 atoms, 7×7×7 k-mesh, 1 k-point for the optics, 7 empty bands): 7 s on 4 vCPUs (AMD EPYC).", "Together these used 6.8 vCPU-minutes."]}}